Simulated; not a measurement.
{"formula": "SrZnIn6", "space_group": "P4/mmm", "property": "relaxed structure and formation energy", "method": {"name": "r²SCAN", "program": "dft", "known_error": "On alloys and other crystals with few anions or none in our tests, it missed measured formation enthalpies by 0.05 eV per atom and volumes by 1.5% on average. Its competing phases and elements may have used any of our builds. Put on one zero, their energies agreed within 0.13 meV per atom in nine of ten, but about one magnetic run in fifty ended in another state."}, "notes": ["A learned potential took the relaxation's first steps, and DFT finished it. No distortion of lower symmetry was looked for, except any that an order of spins or orbitals brings, so the crystal may be unstable against one.", "The hull is built from a list of measured and predicted phases of these elements, in the same method. Most of those were relaxed by a learned potential and then loosely by DFT, which in a few left the potential's cell as it was.", "The states at the Fermi level are averaged over about 0.1 eV.", "A label such as In1 counts that element's sites, in the structure's order.", "The formation energy is relative to fcc Sr (ferromagnetic in r²SCAN, unlike the real metal; the moments lower that metal by about 8 meV per Sr atom), hcp Zn and tetragonal In.", "Our list of phases has no other structure of this formula, so none was compared."], "structure": {"cell": {"a": 4.976, "c": 8.751}, "sites": [["Sr", "1a", 0, 0, 0], ["Zn", "1b", 0, 0, 0.5], ["In", "2h", 0.5, 0.5, 0.1576], ["In", "4i", 0, 0.5, 0.3315]], "relaxed_in": "r²SCAN", "before_relaxation": {"source": "a guess, made by putting other elements into a known structure and scaling its cell", "space_group": "P4/mmm", "cell": {"a": 5.015, "c": 8.774}, "sites": [["Sr", "1a", 0, 0, 0], ["Zn", "1b", 0, 0, 0.5], ["In", "2h", 0.5, 0.5, 0.1587], ["In", "4i", 0, 0.5, 0.3327]]}}, "values": {"formation_energy_eV_per_atom": -0.249, "energy_above_hull_meV_per_atom": 20, "cohesive_energy_eV_per_atom": 2.46, "band_gap_eV": 0.0, "states_at_fermi_level_per_eV_per_atom": 0.28, "unenhanced_sommerfeld_coefficient_mJ_per_K2_per_mol_of_atoms": 0.66, "density_g_per_cm3": 6.45, "volume_Å3_per_atom": 27.09, "magnetic_order": "none", "dimensions_of_bonding": 3, "is_polar": false, "nearest_neighbours_Å": {"In–In": 2.76, "Zn–In": 2.89, "Sr–In": 3.78}, "neighbours": {"Sr": "16 In (8 at 3.78 and 8 at 3.82 Å)", "Zn": "8 In at 2.89 Å [cube]", "In1": "5 In (1 at 2.76 and 4 at 2.92 Å) and 4 Sr at 3.78 Å", "In2": "2 Zn at 2.89 Å, 7 In (2 at 2.92, 1 at 2.95 and 4 at 3.52 Å) and 2 Sr at 3.82 Å"}, "lowest_mixture_of_other_formulas": [{"formula": "SrIn6", "space_group": "P4/nbm", "share_of_atoms": 0.806, "formation_energy_eV_per_atom": -0.297, "structure_is_from": "Alexandria"}, {"formula": "Sr4Zn51", "space_group": "R-3", "share_of_atoms": 0.135, "formation_energy_eV_per_atom": -0.219, "structure_is_from": "the Materials Project"}, {"formula": "In", "share_of_atoms": 0.059}], "energy_above_that_mixture_meV_per_atom": 20}, "notes_on_the_results": {"notes": ["No moments survive from a start with parallel spins.", "Its electrons could fill whole bands, but these overlap the next by at least 0.99 eV."]}, "run_times": {"relaxation_and_ground_state": ["The learned potential PET-MAD, first guess at the structure, which DFT may not use (8 atoms): 11 s on 4 vCPUs (AMD EPYC).", "r²SCAN single point, 4 runs (8 atoms): from 9 s (150 k-points, light settings) to 18 s (392 k-points) on 4 vCPUs (AMD EPYC), summing to 53 s.", "r²SCAN relaxation (8 atoms, 192 k-points, 5 steps): 18 s on 4 vCPUs (AMD EPYC).", "r²SCAN single point with band energies (8 atoms, 192 k-points, bands at 123 k-points): 7 s on 16 vCPUs (AMD EPYC).", "Together these used 7.3 vCPU-minutes."]}}